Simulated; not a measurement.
{"formula": "RbLaCuSe3", "space_group": "Cmcm", "property": "relaxed structure and formation energy", "method": {"name": "r²SCAN+rVV10", "program": "dft"}, "notes": ["A learned potential took the relaxation's first steps, and DFT finished it. No distortion of lower symmetry was looked for, except any that an order of spins or orbitals brings, so the crystal may be unstable against one.", "The hull is built from a list of measured and predicted phases of these elements, in the same method. Most of those were relaxed by a learned potential and then loosely by DFT, which in a few left the potential's cell as it was.", "In our tests the cohesive energies of 22 transition metals missed by 0.4 eV per atom on average, and a compound carries its elements' errors in proportion.", "The states at the Fermi level are averaged over about 0.1 eV.", "A label such as Se1 counts that element's sites, in the structure's order.", "The formation energy is relative to bcc Rb, double hcp La, fcc Cu and trigonal Se.", "Our list of phases has no other structure of this formula, so none was compared.", "r²SCAN+rVV10 can give a metal moments that are too large, or that the real one lacks, and can choose the wrong order."], "structure": {"cell": {"a": 4.323, "b": 13.974, "c": 11.608}, "sites": [["Rb", "4c", 0, 0.2632, 0.25], ["La", "4a", 0, 0, 0], ["Cu", "4c", 0, 0.5497, 0.25], ["Se", "4c", 0, 0.9581, 0.25], ["Se", "8f", 0, 0.3647, 0.5696]], "relaxed_in": "r²SCAN+rVV10", "before_relaxation": {"source": "a calculated one from the Alexandria database", "space_group": "Cmcm", "cell": {"a": 4.291, "b": 14.972, "c": 11.574}, "sites": [["Rb", "4c", 0, 0.2572, 0.25], ["La", "4a", 0, 0, 0], ["Cu", "4c", 0, 0.5386, 0.25], ["Se", "4c", 0, 0.9493, 0.25], ["Se", "8f", 0, 0.3726, 0.5729]]}}, "values": {"formation_energy_eV_per_atom": -1.375, "energy_above_hull_meV_per_atom": 102, "cohesive_energy_eV_per_atom": 4.26, "band_gap_eV": 0.0, "states_at_fermi_level_per_eV_per_atom": 0.39, "unenhanced_sommerfeld_coefficient_mJ_per_K2_per_mol_of_atoms": 0.92, "density_g_per_cm3": 4.97, "volume_Å3_per_atom": 29.22, "magnetic_order": "antiferromagnetic", "kind_of_order_is_decided_in_this_method": true, "net_moment_μB_per_formula_unit": 0.0, "dimensions_of_bonding": 3, "is_polar": false, "nearest_neighbours_Å": {"Cu–Se": 2.41, "La–Se": 2.96, "Rb–Se": 3.48}, "neighbours": {"Rb": "8 Se (2 at 3.48, 4 at 3.50 and 2 at 3.97 Å) and 2 Cu at 3.68 Å [1 more Se at 4.26 Å]", "La": "6 Se (2 at 2.96 and 4 at 2.98 Å) [LaSe₆ octahedron, angles 82 to 98°]", "Cu": "4 Se (2 at 2.41 and 2 at 2.51 Å) [CuSe₄ tetrahedron, angles 105 to 121°]", "Se1": "2 Cu at 2.51 Å (119° apart), 2 La at 2.96 Å and 2 Rb at 3.48 Å", "Se2": "1 Cu at 2.41 Å, 2 La at 2.98 Å and 3 Rb (2 at 3.50 and 1 at 3.97 Å)"}, "shortest_distances_of_other_pairs_Å": {"La–Cu": 3.68}, "lowest_mixture_of_other_formulas": [{"formula": "RbCu2Se2", "space_group": "I4/mmm", "share_of_atoms": 0.417, "formation_energy_eV_per_atom": -0.65, "structure_is_by_analogy": true}, {"formula": "RbLaSe2", "space_group": "R-3m", "share_of_atoms": 0.333, "formation_energy_eV_per_atom": -2.088, "structure_is_from": "the Materials Project"}, {"formula": "LaSe2", "space_group": "P2_1/c", "share_of_atoms": 0.25, "formation_energy_eV_per_atom": -2.043, "structure_is_from": "the Materials Project"}], "energy_above_that_mixture_meV_per_atom": 102}, "notes_on_the_results": {"notes": ["Through its 6 Se, La shares edges with 2 La and 4 Cu, and corners with 2 La (La–Se–La 157°). Through its 4 Se, Cu shares edges with 4 La, and corners with 2 Cu (Cu–Se–Cu 119°). That count leaves out Rb."], "on_the_method": {"known_error": "On compounds with a large volume per atom in our tests, it missed measured formation enthalpies by 0.06 eV per atom and volumes by 1.7% on average. Its competing phases and elements may have used any of our builds. Put on one zero, their energies agreed within 0.13 meV per atom in nine of ten, but about one magnetic run in fifty ended in another state."}}, "run_times": {"relaxation_and_ground_state": ["The learned potential PET-MAD, first guess at the structure, which DFT may not use (12 atoms): 13 s on 4 vCPUs (AMD EPYC).", "r²SCAN+rVV10 single point, 2 runs (12 atoms): 21 s (96 k-points, light settings) and 25 s (24 k-points, spin-polarised) on 4 vCPUs (Intel Xeon).", "r²SCAN+rVV10 single point, 11 runs (spin-polarised): from 12 s (12 atoms, 96 k-points, light settings) to 82 s (24 atoms, 144 k-points) on 16 vCPUs, summing to 4.8 min.", "r²SCAN+rVV10 relaxation, 2 runs (12 atoms, spin-polarised): 18 s (108 k-points, 2 steps) and 37 s (120 k-points, 6 steps) on 16 vCPUs (Intel Xeon).", "r²SCAN+rVV10 single point with band energies (24 atoms, 144 k-points, bands at 85 k-points, spin-polarised): 3.0 min on 16 vCPUs (Intel Xeon).", "Together these used 2.4 vCPU-hours."]}}